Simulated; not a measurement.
{"formula": "HgBi2", "space_group": "P-3m1", "property": "phonon-limited electrical resistivity", "method": {"name": "An attempt at harmonic phonons and their coupling to the electrons by linear response in r²SCAN, without spin–orbit coupling, and then at the Boltzmann equation, whose result our own script scales to the converged plasma energy", "program": "dft", "known_error": "In our tests, several metals that have been made had an imaginary phonon in PBEsol, and of the 48 that didn't, three had one in r²SCAN."}, "notes": ["The DFT code relaxed the crystal again in r²SCAN, where its volume is 6.0% larger and its cell's proportions change by 4%. Linear response gave its harmonic phonons and their coupling to the electrons, on a mesh that stands for a supercell 13 Å wide. The electrons' smearing of 0.4 eV, with which the phonons were calculated, can hide a weak charge-density wave. For the sums over the Fermi surface, the phonons and their coupling were interpolated onto a much denser mesh.", "Spin–orbit coupling is left out, which may matter with Hg and Bi.", "The second relaxation and the linear response have no dispersion forces."], "caution": "Some of these results are doubtful; see the notes after them.", "values": {"resistivity_300K_microohm_cm": null}, "structure": {"cell": {"a": 4.469, "c": 5.561}, "sites": [["Hg", "1a", 0, 0, 0], ["Bi", "2d", "1/3", "2/3", 0.3453]], "relaxed_in": "r²SCAN+rVV10", "starting_structure": "a calculated one, made by putting other elements into a structure from the Materials Project or the Crystallography Open Database and relaxing it with the learned potential PET-OMat"}, "ground_state": {"method": "r²SCAN+rVV10", "program": "dft", "energy_above_hull_meV_per_atom": 59, "magnetic_order": "none"}, "notes_on_the_results": {"notes": ["No value is given. Its phonons are real at the calculated wavevectors but come out imaginary between them, as they do in a crystal that is nearly unstable, or on a mesh that is too coarse. One such is 0.4i meV, which may be a real instability or the interpolation's fault. There were 5 runs, in which the phonons' mesh, the k-points and the Fermi surface's mesh stood for supercells of the following widths. At 12, 35 and 93 Å, some phonons came out imaginary between the calculated wavevectors, and λ was 1.09. At 13, 27 and 108 Å, some phonons came out imaginary between the calculated wavevectors, and λ was 1.07. At 17, 33 and 100 Å, some phonons came out imaginary between the calculated wavevectors. At 19, 39 and 97 Å, the same happened. At 22, 45 and 135 Å, the same happened. No larger mesh was tried, by our limits on a calculation's memory and time. The last run that gave numbers is the one at 13, 27 and 108 Å.", "The run's numbers follow all the same. They may be far off.", "By the Boltzmann equation, phonons give a perfect crystal 86.9 μΩ cm at 300 K, as the inverse of its mean conductivity. It is 98.7 in the plane of a and b, and 70.3 along c.", "Carriers, in r²SCAN: a plasma energy of 3.74 eV, 0.25 states per eV per atom at the Fermi level, and a root mean square speed of 0.85 × 10⁶ m/s. The plasma energy is a root mean square over directions. It is 3.55 in the plane of a and b, and 4.10 along c. The density of states is averaged over much less than 0.1 eV, and a mean over that range differs from it.", "Scattering: λ = 1.07, and λ_tr = 1.04 with each collision counted by how much it turns the current. Half of λ_tr comes from phonons under 2.9 meV. Phonons this soft may be real, or too soft. In our test, r²SCAN gave Cd such phonons, and two to three times its measured resistivity. The lifetime, by Drude's formula, is 4.02 fs.", "In μΩ cm, the resistivity is 1207 λ_tr over the square of the plasma energy in eV, times 1.00 for how fully 300 K excites the phonons, and times 0.97 for the rest: the current favours the states that scatter least, and the bands change within kT of the Fermi level. With only the temperature and the phonons' excitation changed, as in Ziman's formula, it rises by 0.335% per K at 300 K, and falls to 21.5 μΩ cm at 77 K, where that formula errs high. Half of the resistivity at 77 K comes from phonons under 2.8 meV.", "The mean free path, weighted by the current, is 3.78 nm. A square wire 8 nm wide along c, the best of three directions at right angles, would have 102 μΩ cm, if its walls scatter every electron diffusely. Wires in other directions may differ: in our two tests on cubic metals, they gave up to 7% more in NiAl, and about twice as much in ReO₃.", "By Drude's formula, the resistivity is scaled from the plasma energy on the Fermi surface's mesh to the converged one. The mean free path isn't scaled, and its change with the mesh isn't given. With an eighth of the points on the mesh for the Fermi surface, the resistivity comes out 1% higher, and the wire's differs by 1%. The full mesh's density of states is within 3% of the converged one. These numbers are from the run at 13, 27 and 108 Å. The usual correction of the interpolated phonons, from a finer mesh of k-points, couldn't be had, so they are interpolated plainly, which can put λ a fifth or more off.", "The remaining notes are on the crystal's structure and ground state.", "Spin–orbit coupling takes the ground state's density of states at the Fermi level from 0.28 to 0.44 per eV per atom."]}, "run_times": {"this_property": ["r²SCAN single point (3 atoms, 100 k-points): 4 s on 4 vCPUs (AMD EPYC).", "r²SCAN relaxation (3 atoms, 525 k-points, 6 steps): 10 s on 4 vCPUs (AMD EPYC).", "r²SCAN relaxation (3 atoms, 2,304 k-points, 6 steps): 27 s on 16 vCPUs (Intel Xeon).", "r²SCAN DFPT electron–phonon coupling with its ground state, Boltzmann resistivity and Eliashberg equations, 2 runs (3 atoms, 18-point q-mesh, 9,216-point fine k- and q-mesh): 4.1 min (486 k-points) and 11 min (144 k-points) on 16 vCPUs (AMD EPYC).", "r²SCAN DFPT electron–phonon coupling with its ground state, Boltzmann resistivity and Eliashberg equations, completed despite an imaginary phonon (3 atoms, 288 k-points, 36-point q-mesh, 7,776-point fine k- and q-mesh): 15 min on 16 vCPUs (AMD EPYC).", "r²SCAN DFPT electron–phonon coupling with its ground state, Boltzmann resistivity and Eliashberg equations, completed despite an imaginary phonon, 2 runs (3 atoms): 4.6 min (800 k-points, 100-point q-mesh, 21,600-point fine k- and q-mesh) and 5.4 min (576 k-points, 72-point q-mesh, 9,000-point fine k- and q-mesh) on 60 vCPUs (Intel Xeon).", "Together these used 18 vCPU-hours."]}}